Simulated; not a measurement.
{"formula": "CuFeP2O7", "space_group": "P1", "property": "magnetic ordering temperature, exchange couplings and magnons", "method": {"name": "r²SCAN+U (U = 2.5 eV on Fe) fit to collinear orders' energies, with a classical Monte Carlo", "program": "The DFT code and UppASD 6.0.2", "known_error": "On oxides and fluorides with a U it was mostly too low, and came within a quarter of the measured ordering temperature for 7 of 9 in our first test but only 1 of 11 in a second, where it gave 0.1 to 2 times the measured one, and it was far too high for a ferromagnetic iodide."}, "notes": ["The couplings are from the energies of collinear orders, with the relaxed crystal held. 38 runs were made, in cells of up to 44 atoms. The k-meshes have 54 to 100 points.", "The Curie–Weiss temperature is much rougher than an ordering temperature, and can have the wrong sign where couplings compete.", "With a U the couplings and magnons may still be too strong. Classical spins order too low, which can hide that in the temperature.", "The remaining notes are on the crystal's structure and ground state.", "r²SCAN binds monovalent Cu in oxides too weakly against divalent Cu and the metal, by about 0.1 eV for each Cu atom in our test against measurement. So it makes Cu₂O unstable against CuO and Cu, though the real one is stable.", "r²SCAN+U can choose the wrong magnetic order, or give one to a crystal that really has none.", "With a U, an order of the d orbitals can distort a crystal far more than it really does."], "caution": "Some of these results are doubtful; see the notes after them.", "structure": {"cell": {"a": 4.526, "b": 5.246, "c": 5.406, "alpha": 102.56, "beta": 99.16, "gamma": 100.17}, "sites": [["Cu", "1a", 0, 0, 0], ["Fe", "1a", 0.0027, 0.6259, 0.3877], ["P", "1a", 0.4217, 0.5039, 0.9059], ["P", "1a", 0.6048, 0.0837, 0.4915], ["O", "1a", 0.2282, 0.3736, 0.0716], ["O", "1a", 0.2493, 0.6463, 0.7397], ["O", "1a", 0.2993, 0.9255, 0.317], ["O", "1a", 0.5215, 0.2576, 0.7369], ["O", "1a", 0.7271, 0.6868, 0.0622], ["O", "1a", 0.7797, 0.2564, 0.3498], ["O", "1a", 0.8006, 0.9114, 0.6102]], "relaxed_in": "r²SCAN+U (U = 2.5 eV on Fe)", "starting_structure": "a calculated one from the Open Quantum Materials Database"}, "values": {"neel_temperature_K": null}, "ground_state": {"method": "r²SCAN+U", "program": "dft", "energy_above_hull_meV_per_atom": 20, "magnetic_order": "antiferromagnetic"}, "notes_on_the_results": {"notes": ["The fit is too poor for any of the figures below to be given as a value. Such a misfit comes from couplings of more than two spins, from orbitals that are filled differently in different orders, or from longer couplings than could be fitted.", "They are fitted to E = −Σ J e·e over pairs of unit vectors, so a positive J favours parallel spins. There are 7 couplings, out to 4.9 Å, which take in those of longer bonds. Of the couplings, 6 are too small to tell from none, and taken as none. The fit misses the energies by 1.9 meV per spin, where those energies span 31 meV per spin. The spins are Cu 0.8 and Fe 4.2 μB, by the orders' net moments.", "The chief couplings in meV, each with the first atom's number of such neighbours: Cu–Fe +26.0 (1 at 3.46 Å).", "All of one atom's couplings add up to: Cu +26.0, Fe +26.0 meV.", "In the model this order is stable against every small turn, so no spiral, canting or other order lies lower.", "In a classical Monte Carlo (UppASD) it is disordered even at a twenty-fifth of the 100 K of mean field, so no ordering temperature or magnons are given. Its couplings of over a twentieth of the strongest join the spins only into small groups. The Curie–Weiss temperature is +35 K.", "With the same couplings, quantum spins that all had one S would have mean-field and Curie–Weiss temperatures (S + 1)/S times as large as these classical ones. But the model's moments differ in size, and if the real spins do too, no such factor holds.", "The remaining notes are on the crystal's structure and ground state.", "The crystal's relaxation began in space group C2 with 11 atoms in the primitive cell, and didn't keep that symmetry.", "The crystal has moments on Cu, which has no U, and in our tests on such compounds so narrow a gap in r²SCAN+U was typically a seventh of HSE06's."]}, "run_times": {"this_property": ["r²SCAN+U single point, 38 runs (spin-polarised): from 18 s (22 atoms, 100 k-points) to 5.8 min (44 atoms, 54 k-points) on 16 vCPUs, summing to 52 min.", "UppASD, classical Heisenberg Monte Carlo temperature scan with the model's ground state and spin waves (4 spins and 2 couplings per cell, supercells of some thousands of spins): 6 s on 16 vCPUs (AMD EPYC).", "Together these used 14 vCPU-hours."]}}